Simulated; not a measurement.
{"formula": "Na2Ca3CeSe6", "space_group": "C2/m", "property": "electric field gradients and quadrupole couplings", "method": {"name": "r²SCAN+rVV10", "program": "dft", "known_error": "In our tests on 74 crystals, 83 quadrupole couplings of various elements lay typically 10% from the measured ones, and within 25% four times in five, though small ones can be far off."}, "notes": ["The gradients are for atoms at rest. Vzz is the tensor's principal value of largest size. A coupling is the size of eQVzz/h, for the isotope's tabulated quadrupole moment Q (Stone, IAEA, INDC(NDS)-0833, 2021). A site's number counts its element's sites in the structure's order.", "Spin–orbit coupling is left out, which can move the gradients at and beside Ce. In our tests it moved some heavy elements' by next to nothing, and Bi's in Bi₂Se₃ by over half.", "The remaining notes are on the crystal's structure and ground state.", "r²SCAN leaves the 4f electron of trivalent Ce at the Fermi level, which can make an insulator a metal. A partly filled 4f shell has several states in r²SCAN, and a calculation can end in one that is up to 0.1 eV per atom above the lowest."], "caution": "Some of these results are doubtful; see the notes after them.", "structure": {"cell": {"a": 7.241, "b": 12.525, "c": 7.197, "beta": 109.54}, "sites": [["Na", "4g", 0, 0.166, 0], ["Ca", "2c", 0, 0, 0.5], ["Ca", "4h", 0, 0.3302, 0.5], ["Ce", "2b", 0, 0.5, 0], ["Se", "4i", 0.2636, 0, 0.2473], ["Se", "8j", 0.244, 0.3395, 0.2505]], "relaxed_in": "r²SCAN+rVV10", "starting_structure": "a calculated one from the Alexandria database"}, "values": {"sites": {"Na": {"Vzz_1e21_V_per_m2": 0.074, "asymmetry": 0.11, "Vzz_axis": "at 60° to its shortest bond (to Se)", "isotope": "23Na", "quadrupole_coupling_size_MHz": 0.187, "highest_NQR_line_MHz": 0.094}, "Ca1": {"Vzz_1e21_V_per_m2": 1.98, "asymmetry": 0.25, "isotope": "43Ca", "quadrupole_coupling_size_MHz": 1.95, "highest_NQR_line_MHz": 0.415}, "Ca2": {"Vzz_1e21_V_per_m2": -0.93, "asymmetry": 0.28, "isotope": "43Ca", "quadrupole_coupling_size_MHz": 0.92, "highest_NQR_line_MHz": 0.196}, "Ce": {"Vzz_1e21_V_per_m2": -2.79, "asymmetry": 0.68}, "Se1": {"Vzz_1e21_V_per_m2": 2.02, "asymmetry": 0.99}, "Se2": {"Vzz_1e21_V_per_m2": 2.39, "asymmetry": 0.36}}}, "ground_state": {"method": "r²SCAN+rVV10", "program": "dft", "energy_above_hull_meV_per_atom": 11, "magnetic_order": "none"}, "notes_on_the_results": {"notes": ["Where the asymmetry is near 1, Vzz's sign and axis say little.", "The remaining notes are on the crystal's structure and ground state.", "At its size, the gap in r²SCAN+rVV10 is typically 20 to 40% too narrow, by our tests, and can be under half the real one.", "Its Ce comes out tetravalent, with no moment, which is doubtful in a compound without N, O, F or Cl: in our tests Ce was trivalent in all 30 such compounds that had a gap and a measured structure, though most of their formulas ask for that. So the real crystal, if it exists, may have moments on Ce, and then a narrower gap or none, whatever the method's usual error."]}, "run_times": {"this_property": ["r²SCAN+rVV10 single point with electric field gradients (12 atoms, 150 k-points): 30 s on 16 vCPUs (Intel Xeon)."]}}